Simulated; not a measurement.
{"material": "amorphous W₅₀N₃₉Si₁₁", "nominal_atomic_percent": {"N": 39.0, "Si": 11.0, "W": 50.0}, "how_its_cells_were_made": "The learned potential PET-MAD-S 1.6 cooled 6 melts of about 100 atoms (starting temperature 3400 to 4000 K) at 75 to 87 K/ps, with its pressure corrected to DFT's, to 45% of their starting temperature, and then to 300 K in a few ps. VASP, in r²SCAN at one k-point, without spin, then relaxed each glass's atoms and volume at 0 K. Springs keep nitrogen atoms from pairing while a cell is hot, so a real melt might lose that nitrogen as gas. So fast a quench leaves more disorder than a real glass has, and the composition may really crystallise or unmix. A quench can leave far fewer Si–N bonds than a sputtered film has.", "cell": "Number 5 of 6. One cell's values scatter about the glass's.", "atoms_in_the_cell": {"N": 38, "Si": 11, "W": 49}, "structure": {"method": "A learned potential's quench, relaxed in r²SCAN by VASP.", "cubic_cell_side_angstrom": 10.815, "positions_angstrom": {"N": [[2.14, 9.28, 0.63], [3.07, 7.47, 2.36], [2.97, 8.73, 8.88], [2.92, 1.45, 5.07], [5.78, 8.42, 9.29], [9.99, 5.16, 6.5], [5.74, 5.77, 9.11], [10.75, 2.08, 6.37], [0.54, 1.31, 3.39], [9.9, 4.02, 9.18], [10.34, 2.95, 1.07], [8.32, 8.82, 9.71], [10.39, 8.55, 3.73], [7.8, 8.81, 6.44], [3.78, 5.04, 3.76], [8.45, 5.27, 3.12], [1.91, 10.01, 6.49], [8.89, 6.83, 8.21], [2.21, 7.24, 5.9], [6.74, 10.81, 1.72], [7.81, 9.07, 3.72], [4.66, 10.16, 0.37], [9.59, 0.08, 5.16], [1.51, 4.36, 5.58], [4.3, 0.73, 8.81], [4.38, 10.52, 3.14], [6.93, 0.42, 9.42], [5.44, 7.76, 4.2], [4.69, 7.04, 7.19], [10.43, 8.82, 6.51], [1.9, 9.76, 3.73], [10.36, 10.67, 8.54], [0.68, 7.04, 8.41], [10.47, 9.69, 1.51], [7.45, 6.47, 5.51], [8.0, 1.52, 6.97], [9.46, 0.57, 10.76], [7.6, 4.26, 6.93]], "Si": [[5.82, 2.93, 0.09], [6.49, 7.35, 1.26], [4.39, 3.15, 6.9], [2.5, 4.83, 8.62], [5.83, 3.11, 3.43], [0.25, 6.26, 1.06], [5.11, 10.13, 6.38], [9.31, 9.97, 3.65], [2.51, 1.79, 0.73], [1.45, 1.37, 9.09], [0.26, 4.35, 4.3]], "W": [[3.95, 3.69, 1.94], [10.09, 8.62, 8.52], [0.17, 0.02, 6.67], [3.29, 8.46, 6.97], [4.07, 6.95, 9.15], [4.67, 6.5, 2.85], [8.82, 3.35, 2.26], [0.93, 5.94, 6.74], [4.87, 1.02, 1.58], [9.47, 8.26, 0.45], [2.89, 3.43, 4.49], [1.11, 3.02, 2.35], [3.76, 2.65, 9.49], [4.89, 0.99, 4.64], [8.19, 3.75, 10.22], [9.8, 2.11, 4.41], [1.97, 5.74, 2.84], [6.55, 9.44, 0.05], [3.07, 10.53, 9.96], [0.82, 3.43, 10.26], [10.18, 6.56, 3.36], [8.59, 4.76, 5.12], [7.6, 0.01, 5.67], [1.71, 2.97, 7.14], [2.55, 0.76, 3.24], [5.34, 5.34, 0.27], [1.07, 8.59, 5.08], [0.45, 10.36, 10.51], [6.02, 9.35, 2.91], [5.98, 7.87, 6.1], [8.52, 5.92, 1.16], [9.34, 3.18, 7.36], [8.74, 1.06, 8.9], [4.02, 8.27, 0.73], [7.02, 9.51, 8.15], [10.05, 0.84, 1.86], [6.4, 4.06, 8.47], [10.14, 5.98, 9.6], [7.72, 1.34, 0.55], [2.45, 5.33, 0.27], [7.38, 1.26, 3.23], [7.43, 7.07, 3.58], [6.79, 2.78, 5.78], [1.17, 8.48, 2.34], [7.36, 6.93, 9.63], [3.09, 0.74, 7.16], [5.91, 1.2, 7.81], [9.17, 7.2, 6.28], [1.4, 7.82, 10.13]]}}, "density": {"method": "The volume that VASP's r²SCAN gave after the learned potential's quench.", "known_error": "Against 31 measured amorphous metals it was 3% high on average, and its root-mean-square error in a change was 9%.", "g_per_cm3": 12.9}, "resistivity": {"method": "Calculated by the Kubo–Greenwood formula, in r²SCAN without spin, by our plane-wave PAW DFT code, at 500 eV on a shifted 3×3×3 mesh. The formula's delta function is broadened to a half-width of 0.1 eV at 1/e of its height. The conductivity is averaged over the axes. The structure is VASP's relaxed one, with no thermal motion, so the temperature enters only by the Fermi function. Spin–orbit coupling, localisation beyond the cell, and a real sample's impurities, voids and surfaces are left out.", "known_error": "It narrowly missed our bar on 93 measured amorphous metals with under 40% of Mn, Fe and Co. It was about 10% low on average, and the root-mean-square error of the logarithm was 26% (32% among films), against 53% for one constant. By a split made afterwards, the 71 that are based on transition metals give 21% against 28%, with 83% of clearly different pairs in the right order, where our bar is 85%. All ten that measure over 300 µΩ cm came out at 0.4 to 0.7 of that. Only one of the 93 held nitrogen, and none was a boride or phosphide of an early transition metal.", "cautions": ["Some of these results are doubtful; see the notes after them."], "at_300_k_microohm_cm": 279.0, "at_other_broadenings_microohm_cm": {"0.05 eV": 296.0, "0.2 eV": 260.0, "0.4 eV": 244.0}, "notes_on_the_results": {"cautions": ["In this cell, the program found no broadening at which the conductivity is level at 300 K.", "The ten checked alloys that were calculated at over 200 µΩ cm came out at 0.5 to 1.4 of their measured values, and mostly too low."]}}, "density_of_states": {"method": "Our sums over the same levels, in r²SCAN without spin, by our plane-wave PAW DFT code, each broadened by exp(−x²/s²) with s = 0.15 eV, and counting both spins.", "known_error": "It wasn't checked against measurements. A measured Sommerfeld coefficient is larger than the bare one, by the electrons' coupling to vibrations and spins.", "at_the_fermi_level_per_ev_and_atom": 0.37}, "run_times": ["r²SCAN ground state and Kubo–Greenwood sums in our DFT code (98 atoms): 147 s on 16 vCPUs (AMD EPYC)."]}